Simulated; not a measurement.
{"formula": "Ca2Cu4As3P", "space_group": "P-4m2", "property": "orbital make-up of the electronic states", "method": {"name": "r²SCAN, with Löwdin's projections of the states", "program": "our DFT code", "known_error": "In our tests on 61 crystals, our DFT code and VASP agreed within 0.05 eV on a centre and 1 point on a share nine times in ten, but another choice of orbitals often changes a share by 10 to 60% of itself, and typically moves a centre by 0.1 eV, or by 0.3 for an early metal's d and 0.7 for a metal's p."}, "notes": ["Our DFT code projects the states on free atoms' orbitals, made orthogonal by Löwdin's method, and our own script averages over energy, so counts and shares are approximate.", "A shell's centre is the mean energy of the middle 80% of its filled states, over all its element's atoms, and its marks are the means around their 10% and 90% points. Its count includes its share of the bonds, so a formally empty shell has one too.", "Energies are from the Fermi level, and states are counted down to −12 eV, or −17 for As 4s, As 4p and P 3p. A shell may have gaps between its marks, so its centre is a mean and needn't be a level. Weight in a distant band can pull a mark far out, and the centre too.", "Densities of states are of both spins, and are converged to about 5%, except beside narrow peaks and in dips. Those at the Fermi level are averaged over about 0.1 eV, so beside a steep edge they take in its tail.", "The rest of the states lies in shells that aren't named, such as most elements' outer s, or in no orbital, as between the atoms. Most metals' empty p shells aren't projected on, so their neighbours' counts and shares take in part of that weight.", "The empty d shell of Ca is projected on for the shares, and not for the counts.", "The d shell of Ca is wide enough to take in part of the neighbours' states, so its weight at the Fermi level can be too high."], "structure": {"cell": {"a": 4.128, "c": 10.065}, "sites": [["Ca", "2g", 0, 0.5, 0.2478], ["Cu", "1a", 0, 0, 0], ["Cu", "1b", 0.5, 0.5, 0], ["Cu", "2g", 0, 0.5, 0.6259], ["As", "1c", 0.5, 0.5, 0.5], ["As", "2g", 0, 0.5, 0.8625], ["P", "1d", 0, 0, 0.5]], "relaxed_in": "r²SCAN", "starting_structure": "a calculated one from the Alexandria database"}, "values": {"filled_shells": {"Cu 3d": {"electrons_per_atom": 9.7, "centre_eV": -3.34, "lower_mark_eV": -4.7, "upper_mark_eV": -2.0}, "As 4s": {"electrons_per_atom": 1.7, "centre_eV": -11.42, "lower_mark_eV": -12.9, "upper_mark_eV": -5.6}, "As 4p": {"electrons_per_atom": 4.3, "centre_eV": -3.61, "lower_mark_eV": -6.1, "upper_mark_eV": -0.8}, "P 3p": {"electrons_per_atom": 4.0, "centre_eV": -4.01, "lower_mark_eV": -7.3, "upper_mark_eV": -1.0}}, "states_at_the_fermi_level_per_eV_per_atom": 0.32, "mean_states_per_eV_per_atom_in_ranges_from_the_fermi_level": {"−1.5 to 0 eV": 0.44, "−0.3 to 0 eV": 0.34, "0 to 0.3 eV": 0.25, "0 to 1.5 eV": 0.15}, "shares_at_the_fermi_level_percent": {"As 4p": 45, "Cu 3d": 24, "P 3p": 12, "Ca 3d": 9, "As 4s": 2, "the rest": 7}, "states_at_the_fermi_level_per_eV_per_atom_of_its_element": {"Ca 3d": 0.15, "Cu 3d": 0.19, "As 4s": 0.021, "As 4p": 0.48, "P 3p": 0.4}}, "ground_state": {"method": "r²SCAN", "program": "our DFT code", "energy_above_hull_meV_per_atom": 40, "magnetic_order": "none"}, "notes_on_the_results": {"notes": ["Within 1.5 eV of the Fermi level the density of states, per eV and atom and averaged over about 0.1 eV, is highest (0.63) at −1.25 eV. Within 1.5 eV of the Fermi level it is lowest (0.089) at +1.05 eV."]}, "run_times": {"this_property": ["Our DFT code, r²SCAN single point with density of states, 2 runs (10 atoms, 324 k-points, 1,792-point k-mesh for the density of states): 20 to 32 s each on 16 vCPUs (AMD EPYC).", "Of these, the runs added for the analysis of the shells (methods run: r²SCAN) used 5.3 vCPU-minutes.", "Of these, the runs added for the analysis of the Fermi level (methods run: r²SCAN) used 8.5 vCPU-minutes.", "A calculation may also rest on runs that weren't added for it."]}}